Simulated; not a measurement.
{"formula": "Sc(NH3)Br3", "space_group": "P-1", "property": "band gap", "method": {"name": "HSE06, without phonons or spin–orbit coupling, but for the values that name the coupling", "program": "dft", "known_error": "In our tests on ten ionic halides to which it gave 4 to 6 eV, HSE06 was 1.1 to 2.6 eV narrower than the measured band gap."}, "notes": ["HSE06's band edges were sought on its k-mesh, at points where the ground state's bands lie at or near their edges, and where its own levels pointed to a narrower gap. So a place that symmetry doesn't fix is usually taken from those bands, and is only rough.", "Coordinates of k are in the reciprocal axes of the conventional cell."], "values": {"band_gap_eV": 4.3, "gap_type": "indirect, but nearly direct", "valence_top_at": "Γ", "conduction_bottom_at": "near k = (−0.13, 0.1, 0.11)", "least_direct_gap_eV": 4.32, "least_direct_gap_at": "near k = (0, 0.08, 0.08)", "band_gap_with_spin_orbit_eV": 4.21}, "structure": {"cell": {"a": 7.326, "b": 9.465, "c": 9.513, "alpha": 73.16, "beta": 77.44, "gamma": 79.06}, "sites": [["Sc", "2i", 0.0772, 0.1958, 0.4417], ["Sc", "2i", 0.4002, 0.3083, 0.0535], ["N", "2i", 0.2627, 0.2912, 0.5396], ["N", "2i", 0.3142, 0.794, 0.0412], ["H", "2i", 0.2057, 0.7702, 0.0044], ["H", "2i", 0.2331, 0.2671, 0.6535], ["H", "2i", 0.2498, 0.405, 0.5028], ["H", "2i", 0.2863, 0.7586, 0.1551], ["H", "2i", 0.3012, 0.9078, 0.0158], ["H", "2i", 0.4026, 0.254, 0.5135], ["Br", "2i", 0.0853, 0.4276, 0.2049], ["Br", "2i", 0.0973, 0.9586, 0.6728], ["Br", "2i", 0.2295, 0.6797, 0.4334], ["Br", "2i", 0.2245, 0.1845, 0.928], ["Br", "2i", 0.4051, 0.0799, 0.2937], ["Br", "2i", 0.4108, 0.5487, 0.8262]], "relaxed_in": "r²SCAN+rVV10", "starting_structure": "a measured one from the Crystallography Open Database"}, "ground_state": {"method": "r²SCAN+rVV10", "program": "dft", "energy_above_hull_meV_per_atom": 0, "band_gap_eV": 3.35, "magnetic_order": "none"}, "notes_on_the_results": {"notes": ["At their nearest, the two edges' k-points lie 0.16 Å⁻¹ apart.", "The gap with spin–orbit coupling is HSE06's, less the 0.09 eV that the coupling takes from the gap in r²SCAN on this structure."]}, "run_times": {"this_property": ["HSE06 single point with band energies (32 atoms, 8 k-points, bands at 6 k-points): 44 s on 16 vCPUs (Intel Xeon).", "r²SCAN single point, 2 runs (32 atoms): 6 s (18 k-points) and 16 s (64 k-points) on 16 vCPUs (AMD EPYC).", "r²SCAN single point with band energies, 3 runs (32 atoms, 18 k-points): from 9 s (bands at 22 k-points) to 18 s (bands at 77 k-points) on 16 vCPUs (AMD EPYC), summing to 39 s.", "r²SCAN+SOC single point with band energies (32 atoms, 18 k-points, with a search for the band edges over many further k-points): 26 s on 16 vCPUs (AMD EPYC).", "Together these used 35 vCPU-minutes.", "Of these, the runs added for a study of the band edges with spin–orbit coupling (methods run: r²SCAN, r²SCAN+SOC) used 23 vCPU-minutes.", "A calculation may also rest on runs that weren't added for it."]}}